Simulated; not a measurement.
{"formula": "Cs3NiCl5", "space_group": "P-1", "property": "Bader charges", "method": {"name": "r²SCAN+U+rVV10 (U = 2.4 eV on Ni), with Bader's analysis of the density", "program": "our DFT code", "known_error": "In our tests on over 100 crystals, our DFT code's and VASP's mean charges of an element differed by 0.01 e in the median, and by about 0.3 e at most, in perchlorates, where our DFT code's match a calculation with all the electrons."}, "notes": ["Sites are numbered by element in the order of the structure's list, and are given only where an element's atoms differ by 0.05 e or more.", "A Bader charge is not an oxidation state: in a salt it's usually smaller, and in an alloy it also counts how the atoms share the space.", "Our own script averages the atoms' charges, and gives any maximum of the density on a bond between two like atoms of a non-metal or metalloid to those atoms.", "The remaining notes are on the crystal's structure and ground state.", "In our tests on five chlorides and bromides, the gap in r²SCAN with a U was up to 1.5 eV too narrow.", "r²SCAN+U+rVV10 can choose the wrong magnetic order, or give one to a crystal that really has none."], "caution": "The crystal's structure or ground state is in some doubt; see the notes after the results.", "values": {"mean_charges_e": {"Cs": 0.87, "Ni": 1.14, "Cl": -0.75}, "charges_of_unlike_sites_e": {"Cl1": -0.85, "Cl2": -0.85, "Cl3": -0.72, "Cl4": -0.72, "Cl5": -0.72, "Cl6": -0.72}, "mean_basin_volumes_Å3": {"Cs": 37.4, "Ni": 12.7, "Cl": 34.5}}, "structure": {"cell": {"a": 9.071, "b": 9.077, "c": 9.595, "alpha": 62.69, "beta": 61.83, "gamma": 89.97}, "sites": [["Cs", "2i", 0.1542, 0.6522, 0.017], ["Cs", "2i", 0.2446, 0.2502, 0.5], ["Cs", "2i", 0.3294, 0.1531, 0.0155], ["Ni", "2i", 0.276, 0.7513, 0.4997], ["Cl", "1a", 0, 0, 0], ["Cl", "1e", 0.5, 0.5, 0], ["Cl", "2i", 0.0347, 0.8028, 0.6763], ["Cl", "2i", 0.2106, 0.6974, 0.3246], ["Cl", "2i", 0.2982, 0.5039, 0.6948], ["Cl", "2i", 0.4943, 0.9977, 0.3042]], "relaxed_in": "r²SCAN+U+rVV10 (U = 2.4 eV on Ni)", "starting_structure": "a measured one from the Crystallography Open Database"}, "ground_state": {"method": "r²SCAN+U+rVV10", "program": "our DFT code", "energy_above_hull_meV_per_atom": 49, "magnetic_order": "antiferromagnetic", "kind_of_order_is_decided_in_this_method": false}, "notes_on_the_results": {"notes": ["The remaining notes are on the crystal's structure and ground state.", "The crystal's structure is within 0.1 Å of space group C2/c.", "The crystal's relaxation began in space group I4/mcm with 18 atoms in the primitive cell, and didn't keep that symmetry.", "The magnetic order is undecided, since the lowest states are too close to rank with confidence.", "The gap depends on the order: in r²SCAN+U+rVV10 and on the same k-points, another state, with a net moment of 2.0 μB per formula unit, has a gap that is 0.07 eV narrower."]}, "run_times": {"this_property": ["Our DFT code, r²SCAN+U+rVV10 single point with Bader charges (36 atoms, 32 k-points, spin-polarised): 6.6 min on 16 vCPUs (AMD EPYC)."]}}